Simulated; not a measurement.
{"formula": "Li3PrSb2", "space_group": "P-3m1", "property": "surface energy and work function", "of": {"face": "(0 0 0 1)", "termination": "half a plane of Li, with Li at 1.07 Å and Sb at 1.79 Å beneath it as cut"}, "method": {"name": "r²SCAN on a slab", "program": "our DFT code", "known_error": "In our r²SCAN tests, work functions were 0.2 eV too low on average and up to 0.7 (37 faces of 16 crystals), and five elements' mean surface energies within 21% of measurement; compounds' are untested."}, "notes": ["The surface stress is rough: in our test on one face of a metal, it went from 0.8 to 1.9 N/m with the mesh and the thickness.", "The cut leaves half of one plane on each side, and a face that ends in a whole plane can have very different values.", "The cut breaks 27.2 Li–Sb (2.86 to 3.21 Å), 16.3 Li–Li (2.87 Å) and 5.4 Li–Pr (3.70 Å) bonds per nm², for the two new faces together.", "The slab is bare and stoichiometric. A learned potential (PET-OMat) chose its cut and starting positions, from which r²SCAN relaxed it. A reconstruction may have been missed, and no other thickness was tried.", "The values leave out spin–orbit coupling.", "The remaining notes are on the crystal's structure and ground state.", "Pr is calculated as trivalent, with its 4f electrons held in the core, so their moment and levels are left out. Its PAW file is pslibrary's, regenerated with an added f projector that was set by agreement with VASP.", "The ground state's values with spin–orbit coupling are our DFT code's without it, plus the changes that VASP finds in r²SCAN, since our DFT code can't add it with our PAW files that hold 4f electrons in the core."], "caution": "Some of these results are doubtful; see the notes after them.", "structure": {"cell": {"a": 4.608, "c": 7.397}, "sites": [["Li", "1a", 0, 0, 0], ["Li", "2d", "1/3", "2/3", 0.1442], ["Pr", "1b", 0, 0, 0.5], ["Sb", "2d", "1/3", "2/3", 0.7574]], "relaxed_in": "r²SCAN", "starting_structure": "a calculated one from the Materials Project", "slab": {"atoms": 24, "thickness_A": 14.8, "surface_cell": {"a": 4.61, "b": 7.98, "gamma": 90.0}}}, "values": {"surface_energy_J_per_m2": 0.49, "work_function_eV": null, "tensile_surface_stress_averaged_over_directions_N_per_m": 0.0, "outer_atoms_move_out_from_slab_middle_A": {"Li": -0.51}}, "ground_state": {"method": "r²SCAN", "program": "our DFT code", "energy_above_hull_meV_per_atom": 0, "magnetic_order_without_4f_moments": "none"}, "notes_on_the_results": {"notes": ["The crystal has next to no gap, but the slab has one of 0.41 eV, and its Fermi level is taken at the middle of that. So its levels are unreliable, and aren't given as values.", "The remaining notes are on the crystal's structure and ground state.", "The ground state's bands, in r²SCAN, touch or overlap only slightly, and that functional can close a real gap."]}, "run_times": {"this_property": ["The learned potential PET-OMat, first guess at the structure, which DFT may not use (6 atoms): 8 s on 4 vCPUs (AMD EPYC).", "The learned potential PET-OMat, screening and relaxations of candidate slabs, 3 runs (at most 112 atoms): from 33 s (1 face) to 5.4 min (13 faces) on 16 vCPUs (AMD EPYC), summing to 6.7 min.", "Our DFT code, r²SCAN relaxation in a fixed cell, 4 runs (cell with vacuum): from 17 s (24 atoms, 40 k-points, 4 steps) to 49 s (48 atoms, 20 k-points, 4 steps) on 16 vCPUs (AMD EPYC), summing to 2.2 min.", "Our DFT code, r²SCAN single point, 6 runs: from 19 s (12 atoms, 756 k-points) to 86 s (24 atoms, 84 k-points, cell with vacuum) on 16 vCPUs, summing to 3.6 min.", "Our DFT code, r²SCAN single point, 2 runs (6 atoms): 1.7 min (1,596 k-points) and 1.8 min (1,632 k-points) on 4 vCPUs (Intel Xeon).", "Our DFT code, r²SCAN single point with band energies, 3 runs (cell with vacuum): from 28 s (24 atoms, 84 k-points, bands at 22 k-points) to 62 s (48 atoms, 42 k-points, bands at 17 k-points) on 16 vCPUs (AMD EPYC), summing to 2.0 min.", "Together these used 4.1 vCPU-hours.", "These runs were for 4 cuts of its faces together."]}}